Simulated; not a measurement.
{"formula": "RbV2MoO8", "space_group": "P-1", "property": "electric field gradients and quadrupole couplings", "method": {"name": "r²SCAN+U (U = 1 eV on V and 2.7 eV on Mo)", "program": "dft", "known_error": "In our tests on 74 crystals, none a known magnet or with a U, 83 quadrupole couplings lay typically 10% from the measured ones, but small ones can be far off, and in four salts with nearly degenerate d orbitals Fe's Mössbauer splittings were mostly 1.6 to 3 times too large."}, "notes": ["The gradients are for atoms at rest. Vzz is the tensor's principal value of largest size. A coupling is the size of eQVzz/h, for the isotope's tabulated quadrupole moment Q (Stone, IAEA, INDC(NDS)-0833, 2021). A site's number counts its element's sites in the structure's order.", "The gradients are those of the magnetic state, whose order, uneven filling of the orbitals or slight distortion can give a site a gradient or an asymmetry that the structure's symmetry forbids. Where it makes a site's atoms differ, the largest is given. An NQR line leaves out the hyperfine field of that order, which would split it.", "The remaining notes are on the crystal's structure and ground state.", "The gap in r²SCAN+U may be too narrow, but a U on Mo or W can also open a gap in a crystal that is really a metal.", "r²SCAN+U can choose the wrong magnetic order, or give one to a crystal that really has none.", "A U can give moments to a compound with one d electron that really has none, as it does the metal SrVO₃, and VO₂, whose ions really pair.", "With a U, an order of the d orbitals can distort a crystal far more than it really does."], "caution": "The crystal's structure or ground state is in some doubt; see the notes after the results.", "values": {"sites": {"Rb": {"Vzz_1e21_V_per_m2": -2.5, "asymmetry": 0.57, "isotope": "87Rb", "quadrupole_coupling_size_MHz": 8.07, "highest_NQR_line_MHz": 4.25}, "V": {"Vzz_1e21_V_per_m2": -2.51, "asymmetry": 0.66, "Vzz_axis": "at 17° to its shortest bond (to O)", "isotope": "51V", "quadrupole_coupling_size_MHz": 3.16, "highest_NQR_line_MHz": 0.646}, "Mo": {"Vzz_1e21_V_per_m2": 5.19, "asymmetry": 0.16, "isotope": "95Mo", "quadrupole_coupling_size_MHz": 2.76, "highest_NQR_line_MHz": 0.824}, "O1": {"Vzz_1e21_V_per_m2": 3.95, "asymmetry": 0.76, "isotope": "17O", "quadrupole_coupling_size_MHz": 2.44, "highest_NQR_line_MHz": 0.673}, "O2": {"Vzz_1e21_V_per_m2": 4.1, "asymmetry": 0.52, "isotope": "17O", "quadrupole_coupling_size_MHz": 2.54, "highest_NQR_line_MHz": 0.726}, "O3": {"Vzz_1e21_V_per_m2": 3.06, "asymmetry": 0.41, "isotope": "17O", "quadrupole_coupling_size_MHz": 1.9, "highest_NQR_line_MHz": 0.552}, "O4": {"Vzz_1e21_V_per_m2": 1.09, "asymmetry": 0.39, "isotope": "17O", "quadrupole_coupling_size_MHz": 0.674, "highest_NQR_line_MHz": 0.197}}}, "structure": {"cell": {"a": 5.348, "b": 5.364, "c": 8.011, "alpha": 86.96, "beta": 87.76, "gamma": 63.2}, "sites": [["Rb", "1a", 0, 0, 0], ["V", "2i", 0.3608, 0.3657, 0.2974], ["Mo", "1b", 0, 0, 0.5], ["O", "2i", 0.2049, 0.2163, 0.4314], ["O", "2i", 0.2204, 0.721, 0.3321], ["O", "2i", 0.2685, 0.8015, 0.6655], ["O", "2i", 0.3098, 0.3284, 0.105]], "relaxed_in": "r²SCAN+U (U = 1 eV on V and 2.7 eV on Mo)", "starting_structure": "a calculated one from the Alexandria database"}, "ground_state": {"method": "r²SCAN+U", "program": "dft", "energy_above_hull_meV_per_atom": 25, "magnetic_order": "antiferromagnetic"}, "notes_on_the_results": {"notes": ["By Löwdin's projections, V's d orbitals hold 3.25 electrons, and dxy + dx²−y² − (dxz + dyz)/2 − dz² is −0.20, with z along the axis of Vzz. These counts move charge from anions to cations, so they compare only between sites with like neighbours, and to about 0.03 electron. A positive imbalance makes Vzz more positive, but uneven p orbitals, which aren't counted, often outweigh it.", "The remaining notes are on the crystal's structure and ground state.", "The crystal's relaxation began in space group P-3m1 with 12 atoms in the primitive cell, and didn't keep that symmetry.", "The electrons with a U may settle in several states, and this is the lowest that a search found in this cell."]}, "run_times": {"this_property": ["r²SCAN+U single point with electric field gradients (24 atoms, 90 k-points, spin-polarised): 31 s on 16 vCPUs (AMD EPYC).", "r²SCAN+U single point (24 atoms, 90 k-points, spin-polarised): 37 s on 16 vCPUs (AMD EPYC).", "Together these used 18 vCPU-minutes."]}}